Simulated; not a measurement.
{"formula": "Hf2AuAl", "space_group": "Amm2", "property": "Mössbauer parameters", "of": {"nucleus": "197Au"}, "method": {"name": "r²SCAN", "program": "dft", "known_error": "Those of linear gold(I) were 11 to 38% too small, and those of square-planar gold(III) up to 1.9 mm/s off, most of all where the measured one is near zero."}, "notes": ["Spin–orbit coupling is left out, which can move the gradients at and beside Hf and Au. In our tests it moved some heavy elements' by next to nothing, and Bi's in Bi₂Se₃ by over half.", "The line was fitted to shifts from −1.47 to +2.45 mm/s, so one outside that range may be further off."], "structure": {"cell": {"a": 4.212, "b": 3.324, "c": 11.004}, "sites": [["Hf", "2a", 0, 0, 0], ["Hf", "2b", 0.5, 0, 0.3332], ["Au", "2a", 0, 0, 0.7345], ["Al", "2b", 0.5, 0, 0.5943]], "relaxed_in": "r²SCAN", "starting_structure": "a calculated one from the Alexandria database"}, "values": {"sites": {"Au": {"isomer_shift_mm_per_s": null, "quadrupole_splitting_mm_per_s": 3.98, "Vzz_1e21_V_per_m2": 37.5, "asymmetry": 0.05, "Vzz_axis": "along b"}}}, "ground_state": {"method": "r²SCAN", "program": "dft", "energy_above_hull_meV_per_atom": 53, "magnetic_order": "none"}, "notes_on_the_results": {"notes": ["The parameters are for atoms at rest. Velocities are for the γ ray of 77.3 keV. The splitting has the sign of eQVzz, for the ground level's tabulated quadrupole moment Q of +547 mb (Stone, IAEA, INDC(NDS)-0833, 2021).", "At Au the isomer shift comes out as +5.52 mm/s.", "By Löwdin's projections in the DFT code, Au's d orbitals hold 9.47 electrons, and dxy + dx²−y² − (dxz + dyz)/2 − dz² is −0.06, with z along the axis of Vzz. These counts move charge from anions to cations, so they compare only between sites with like neighbours, and to about 0.03 electron. A positive imbalance makes Vzz more positive, but uneven p orbitals, which aren't counted, often outweigh it.", "The isomer shift is against a source in Pt, from the density at the nucleus by a straight line that is fitted to the measured shifts of 12 sites. It misses those by nearly a fifth of their range, so the shift isn't given as a value."]}, "run_times": {"this_property": ["r²SCAN single point with electric field gradients (4 atoms, 13,440 k-points): 39 s on 16 vCPUs (Intel Xeon).", "r²SCAN single point with electric field gradients on a coarser k-mesh as a check (4 atoms, 5,400 k-points): 51 s on 4 vCPUs (Intel Xeon).", "r²SCAN single point (4 atoms, 3,000 k-points): 91 s on 4 vCPUs (Intel Xeon).", "Together these used 20 vCPU-minutes."]}}